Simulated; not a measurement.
{"formula": "NiPdP", "space_group": "P-62m", "property": "surface energy and work function", "of": {"face": "(1 1 -2 1)", "terminations": ["NiP, with Pd at 0.43 Å beneath it as cut", "2 P, with 2 Pd at 0.22 Å beneath it as cut"]}, "method": {"name": "r²SCAN on a slab", "program": "dft", "known_error": "In our r²SCAN tests, work functions were 0.2 eV too low on average and up to 0.7 (37 faces of 16 crystals), and five elements' mean surface energies within 21% of measurement; compounds' are untested."}, "notes": ["The slab has no spin, so any moment that Ni would take up at the face is left out.", "The surface stress is rough: in our test on one face of a metal, it went from 0.8 to 1.9 N/m with the mesh and the thickness.", "The cut breaks 18.5 Ni–Pd (2.73 to 2.79 Å), 14.4 Pd–P (2.42 to 2.57 Å), 10.3 Ni–P (2.27 to 2.36 Å) and 4.1 Ni–Ni (2.62 Å) bonds per nm², for the two new faces together.", "The slab's two sides differ, so its energy and stress are their means, and any pair of numbers is in the order of the terminations.", "The slab is bare and stoichiometric. A learned potential (PET-OMat) chose its cut and starting positions, from which r²SCAN relaxed it, with its middle held. A reconstruction may have been missed, and no other thickness was tried.", "The remaining notes are on the crystal's structure and ground state.", "A real form can lie above another if it is made at high pressure or temperature. DFT can also misrank two forms, as r²SCAN puts rutile above anatase, and hcp Co above bcc."], "caution": "The crystal's structure or ground state is in some doubt; see the notes after the results.", "values": {"mean_surface_energy_J_per_m2": 0.86, "work_function_eV": [5.02, 4.98], "mean_tensile_surface_stress_averaged_over_directions_N_per_m": 3.2, "outer_atoms_move_out_from_slab_middle_A": [{"P": -0.15, "Ni": -0.25}, {"P": -0.06}]}, "structure": {"cell": {"a": 5.978, "c": 3.628}, "sites": [["Ni", "3f", 0.2535, 0, 0], ["Pd", "3g", 0.5945, 0, 0.5], ["P", "1b", 0, 0, 0.5], ["P", "2c", "1/3", "2/3", 0]], "relaxed_in": "r²SCAN", "starting_structure": "a calculated one from the Materials Project", "slab": {"atoms": 45, "thickness_A": 11.5, "surface_cell": {"a": 6.99, "b": 6.99, "gamma": 95.5}}}, "ground_state": {"method": "r²SCAN", "program": "dft", "energy_above_hull_meV_per_atom": 47, "magnetic_order": "none"}, "notes_on_the_results": {"notes": ["The remaining notes are on the crystal's structure and ground state.", "Another structure of this formula, one built by analogy with a form of CoPdP, in space group P4/nmm, lies 15 meV per atom below the crystal."]}, "run_times": {"this_property": ["The learned potential PET-OMat, first guess at the structure, which DFT may not use (9 atoms): 6 s on 4 vCPUs (AMD EPYC).", "The learned potential PET-OMat, screening and relaxations of candidate slabs, 3 runs (at most 112 atoms): from 28 s (1 face) to 3.9 min (11 faces) on 16 vCPUs (AMD EPYC), summing to 5.2 min.", "r²SCAN relaxation in a fixed cell, 3 runs (cell with vacuum): from 19 s (27 atoms, 49 k-points, 5 steps) to 79 s (45 atoms, 36 k-points, 5 steps) on 16 vCPUs (AMD EPYC), summing to 2.2 min.", "r²SCAN single point, 3 runs (cell with vacuum): from 24 s (27 atoms, 100 k-points) to 51 s (45 atoms, 64 k-points) on 16 vCPUs (AMD EPYC), summing to 2.1 min.", "r²SCAN single point, 3 runs (9 atoms): from 33 s (1,800 k-points) to 1.7 min (1,950 k-points) on 4 vCPUs (AMD EPYC), summing to 4.0 min.", "Together these used 2.8 vCPU-hours.", "These runs were for 3 cuts of its faces together."]}}